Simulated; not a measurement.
{"formula": "BiO(NO3)", "space_group": "Aem2", "property": "orbital make-up of the electronic states", "method": {"name": "r²SCAN+rVV10, with Löwdin's projections of the states", "program": "our DFT code", "known_error": "In our tests on 61 crystals, our DFT code and VASP agreed within 0.05 eV on a centre and 1 point on a share nine times in ten, but another choice of orbitals often changes a share by 10 to 60% of itself, and typically moves a centre by 0.1 eV, or by 0.3 for an early metal's d and 0.7 for a metal's p."}, "notes": ["Our DFT code projects the states on free atoms' orbitals, made orthogonal by Löwdin's method, and our own script averages over energy, so counts and shares are approximate.", "A shell's centre is the mean energy of the middle 80% of its filled states, over all its element's atoms, and its marks are the means around their 10% and 90% points. Its count includes its share of the bonds, so a formally empty shell has one too.", "What a shell has below the lowest energy that is counted, as in the 2s bands of N, O and F, is left out, so its count can be short.", "Energies are from the valence-band top, and states are counted down to −12 eV, or −17 for Bi 6s. A shell may have gaps between its marks, so its centre is a mean and needn't be a level. Weight in a distant band can pull a mark far out, and the centre too.", "The shares of the highest filled and the lowest empty state are means over any states that are degenerate with them. Those within 0.3 eV can differ, since a flatter band nearby can outweigh that state.", "The rest of the states lies in shells that aren't named, such as most elements' outer s, or in no orbital, as between the atoms.", "These states are calculated without spin–orbit coupling, which would split Bi 6p.", "The remaining notes are on the crystal's structure and ground state.", "Without spin–orbit coupling, a wide gap in r²SCAN+rVV10 of an oxide of Bi is typically within about 10% of the measured edge of absorption.", "With spin–orbit coupling a gap in r²SCAN+rVV10 is usually too narrow, so it needn't be nearer the real one than the gap without."], "caution": "The crystal's structure or ground state is in some doubt; see the notes after the results.", "values": {"filled_shells": {"Bi 6s": {"electrons_per_atom": 1.8, "centre_eV": -7.93, "lower_mark_eV": -10.6, "upper_mark_eV": -0.6}, "Bi 6p": {"electrons_per_atom": 1.3, "centre_eV": -3.58, "lower_mark_eV": -7.9, "upper_mark_eV": -1.4}, "N 2p": {"electrons_per_atom": 1.8, "centre_eV": -7.78, "lower_mark_eV": -8.5, "upper_mark_eV": -6.9}, "O 2p": {"electrons_per_atom": 4.6, "centre_eV": -2.92, "lower_mark_eV": -8.3, "upper_mark_eV": -0.4}}, "shares_within_0.3_eV_of_the_valence_band_top_percent": {"O 2p": 91, "Bi 6s": 6, "Bi 6p": 2, "the rest": 1}, "shares_within_0.3_eV_of_the_conduction_band_bottom_percent": {"O 2p": 35, "Bi 6p": 32, "N 2p": 24, "the rest": 9}, "shares_of_the_highest_filled_state_percent": {"O 2p": 83, "Bi 6s": 13, "Bi 6p": 2, "the rest": 1}, "shares_of_the_lowest_empty_state_percent": {"Bi 6p": 36, "O 2p": 30, "N 2p": 23, "the rest": 10}}, "structure": {"cell": {"a": 9.434, "b": 5.762, "c": 5.763}, "sites": [["Bi", "4c", 0.1285, 0.25, 0], ["N", "4c", 0.3586, 0.25, 0.3599], ["O", "4a", 0, 0, 0.2079], ["O", "4c", 0.4629, 0.25, 0.4771], ["O", "8d", 0.2975, 0.0626, 0.2906]], "relaxed_in": "r²SCAN+rVV10", "starting_structure": "a calculated one, made by putting other elements into a structure from the Materials Project or the Crystallography Open Database and relaxing it with the learned potential PET-OMat"}, "ground_state": {"method": "r²SCAN+rVV10", "program": "our DFT code", "energy_above_hull_meV_per_atom": 43, "magnetic_order": "none"}, "notes_on_the_results": {"notes": ["The remaining notes are on the crystal's structure and ground state.", "The crystal lies 43 meV per atom above another structure of this formula, one built by analogy with a form of YNO₄, in space group Pcca."]}, "run_times": {"this_property": ["Our DFT code, r²SCAN+rVV10 single point with density of states (12 atoms, 108 k-points, 1,176-point k-mesh for the density of states): 25 s on 16 vCPUs (AMD EPYC)."]}}